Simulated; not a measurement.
{"formula": "K3TiOF5", "space_group": "Cm", "property": "orbital make-up of the electronic states", "method": {"name": "r²SCAN, with Löwdin's projections of the states", "program": "our DFT code", "known_error": "In our tests on 61 crystals, our DFT code and VASP agreed within 0.05 eV on a centre and 1 point on a share nine times in ten, but another choice of orbitals often changes a share by 10 to 60% of itself, and typically moves a centre by 0.1 eV, or by 0.3 for an early metal's d and 0.7 for a metal's p."}, "notes": ["Our DFT code projects the states on free atoms' orbitals, made orthogonal by Löwdin's method, and our own script averages over energy, so counts and shares are approximate.", "A shell's centre is the mean energy of the middle 80% of its filled states, over all its element's atoms, and its marks are the means around their 10% and 90% points. Its count includes its share of the bonds, so a formally empty shell has one too.", "What a shell has below the lowest energy that is counted, as in the 2s bands of N, O and F, is left out, so its count can be short.", "Energies are from the valence-band top, and states are counted down to −12 eV, or −17 for K 3p. A shell may have gaps between its marks, so its centre is a mean and needn't be a level. Weight in a distant band can pull a mark far out, and the centre too.", "The shares of the highest filled and the lowest empty state are means over any states that are degenerate with them. Those within 0.3 eV can differ, since a flatter band nearby can outweigh that state.", "The rest of the states lies in shells that aren't named, such as most elements' outer s, or in no orbital, as between the atoms. Most metals' empty p shells aren't projected on, so their neighbours' counts and shares take in part of that weight.", "The remaining notes are on the crystal's structure and ground state.", "In a wide-gap oxide of Ti, V, Nb, Ta, Mo or W, the gap in r²SCAN is typically 0 to 15% below the measured edge of absorption, by our tests."], "structure": {"cell": {"a": 10.462, "b": 6.015, "c": 6.291, "beta": 123.41}, "sites": [["K", "2a", 0, 0, 0], ["K", "2a", 0.2411, 0, 0.7342], ["K", "2a", 0.4848, 0, 0.4758], ["Ti", "2a", 0.7565, 0, 0.2616], ["O", "2a", 0.9383, 0, 0.5236], ["F", "2a", 0.5309, 0, 0.9335], ["F", "4b", 0.1765, 0.2759, 0.3803], ["F", "4b", 0.2889, 0.2732, 0.0779]], "relaxed_in": "r²SCAN", "starting_structure": "a calculated one from the Alexandria database"}, "values": {"filled_shells": {"K 3p": {"electrons_per_atom": 6.0, "centre_eV": -10.57, "lower_mark_eV": -10.8, "upper_mark_eV": -10.2}, "Ti 3d": {"electrons_per_atom": 1.9, "centre_eV": -2.35, "lower_mark_eV": -3.6, "upper_mark_eV": 0.0}, "O 2p": {"electrons_per_atom": 4.9, "centre_eV": -0.22, "lower_mark_eV": -1.7, "upper_mark_eV": 0.0}, "F 2p": {"electrons_per_atom": 5.7, "centre_eV": -2.32, "lower_mark_eV": -3.5, "upper_mark_eV": -0.9}}, "shares_within_0.3_eV_of_the_valence_band_top_percent": {"O 2p": 70, "F 2p": 19, "Ti 3d": 9, "the rest": 3}, "shares_within_0.3_eV_of_the_conduction_band_bottom_percent": {"Ti 3d": 86, "F 2p": 11, "the rest": 2}, "shares_of_the_highest_filled_state_percent": {"O 2p": 70, "F 2p": 18, "Ti 3d": 10, "the rest": 2}, "shares_of_the_lowest_empty_state_percent": {"Ti 3d": 85, "F 2p": 11, "the rest": 4}}, "ground_state": {"method": "r²SCAN", "program": "our DFT code", "energy_above_hull_meV_per_atom": 22, "magnetic_order": "none"}, "notes_on_the_results": {"notes": ["The highest energy at which K 3p holds most of the states is −10.16 eV, and the next band begins 6.45 eV above that."]}, "run_times": {"this_property": ["Our DFT code, r²SCAN single point with density of states (10 atoms, 180 k-points, 1,859-point k-mesh for the density of states): 60 s on 16 vCPUs (Intel Xeon)."]}}